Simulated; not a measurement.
{"formula": "Si", "space_group": "Fd-3m", "property": "relaxed structure and ground state", "method": {"name": "LDA", "program": "dft", "in_general": "The crystal is relaxed with density functional theory in a plane-wave PAW code, using LDA, the local density approximation, with spin. DFT starts from a learned potential's guess (PET-MAD or PET-OMat) where that lies near the starting structure, and from the starting structure too where the guess goes far. A few collinear magnetic orders are tried wherever a moment survives, and the relaxation keeps the starting symmetry unless such an order lowers it. All this is at 0 K, for perfectly ordered crystals, without zero-point energy, spin–orbit coupling, a Hubbard U or long-range dispersion forces."}, "structure": {"origin_choice": 2, "cell": {"a": 5.402}, "sites": [["Si", "8a", 0.125, 0.125, 0.125]], "relaxed_in": "LDA", "starting_structure": "a measured one from the Crystallography Open Database", "before_relaxation": {"space_group": "Fd-3m", "origin_choice": 2, "cell": {"a": 5.431}, "sites": [["Si", "8a", 0.125, 0.125, 0.125]]}}, "values": {"volume_Å3_per_atom": 19.7, "density_g_per_cm3": 2.37, "formation_energy_eV_per_atom": 0.0, "band_gap_eV": 0.44, "least_direct_gap_eV": 2.53, "magnetic_order": "none"}, "measured": ["Measured at an unlisted temperature: a = 5.431 Å (Nyman et al., Journal of the American Chemical Society, 2009; COD 4104917). The relaxed volume is 1.6% smaller."], "notes_on_the_results": {"notes": ["Relaxed Si: space group Fd-3m, 2 atoms in the primitive cell, 19.70 Å³ per atom, 2.37 g/cm³", "Neighbours: Si has 4 Si at 2.34 Å [tetrahedron].", "Formation energy: 0.000 eV per atom, from Si (space group Fd-3m).", "Magnetism: no moments survive from a start with parallel spins.", "Band gap (LDA): 0.44 eV, indirect, from Γ to a point near k = (0.86, 0, 0). The least direct gap is 2.53 eV, at Γ. Here k is in the reciprocal axes of the conventional cell."]}, "run_times": {"this_calculation": ["LDA single point, 2 runs (2 atoms): 1 s (6×6×6 k-mesh, spin-polarised) and 1 s (1,024 k-points) on 4 vCPUs (Intel Xeon).", "LDA relaxation (2 atoms, 8×8×8 k-mesh, 4 steps): 2 s on 4 vCPUs (Intel Xeon).", "LDA single point with band energies, 2 runs (2 atoms, 8×8×8 k-mesh): 2 s (bands at 109 k-points) and 2 s (bands at 12 k-points) on 4 vCPUs (Intel Xeon).", "Together these used 32 vCPU-seconds."]}}